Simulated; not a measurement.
{"material": "amorphous Hf₆₄La₃₆ oxide", "nominal_atomic_percent": {"Hf": 22.7, "La": 12.77, "O": 64.54}, "how_its_cells_were_made": "The learned potential PET-MAD-S 1.6 cooled 6 melts of about 100 atoms (starting temperature 4300 to 4500 K) at 96 to 99 K/ps, with its pressure corrected to DFT's, to 45% of their starting temperature, and then to 300 K in a few ps. VASP, in r²SCAN+rVV10 without spin, then relaxed each glass's atoms and volume at 0 K. Springs kept the hot anions from pairing. So fast a quench leaves more disorder than a real glass has, and the composition may really crystallise or unmix.", "cell": "Number 4 of 6. One cell's values scatter about the glass's.", "atoms_in_the_cell": {"Hf": 23, "La": 12, "O": 64}, "structure": {"method": "A learned potential's quench, last relaxed in r²SCAN+rVV10 by our DFT code.", "cubic_cell_side_angstrom": 10.947, "positions_angstrom": {"Hf": [[5.13, 7.71, 1.29], [1.16, 2.22, 9.97], [8.16, 10.7, 2.85], [5.5, 8.59, 8.98], [4.41, 2.57, 10.39], [2.37, 2.61, 2.52], [9.29, 8.23, 5.11], [6.82, 0.22, 10.24], [0.5, 5.05, 4.34], [4.33, 2.78, 5.58], [5.78, 7.39, 5.32], [10.41, 1.96, 5.32], [4.9, 4.89, 3.21], [3.17, 5.66, 10.68], [0.09, 10.66, 0.51], [5.85, 1.97, 2.29], [10.42, 5.71, 10.64], [2.01, 7.79, 5.54], [8.46, 8.36, 10.91], [0.91, 10.52, 3.83], [8.32, 6.46, 7.72], [1.85, 8.12, 9.17], [4.43, 10.39, 4.03]], "La": [[3.37, 10.39, 0.46], [8.74, 2.87, 8.81], [2.58, 0.1, 7.5], [6.8, 0.36, 6.6], [9.78, 2.67, 2.04], [4.76, 5.36, 7.66], [10.01, 10.14, 7.88], [1.15, 7.48, 2.07], [1.06, 4.69, 7.69], [7.64, 3.98, 5.57], [8.28, 6.16, 2.73], [6.82, 5.04, 10.7]], "O": [[7.82, 6.66, 5.4], [4.13, 5.92, 1.54], [6.04, 2.62, 6.63], [0.28, 6.83, 9.16], [9.43, 4.89, 7.26], [2.06, 6.54, 3.86], [8.59, 6.51, 9.74], [5.46, 9.33, 10.92], [3.72, 1.03, 2.94], [2.6, 9.69, 4.66], [0.88, 1.61, 3.58], [0.23, 8.77, 4.52], [1.39, 8.87, 7.29], [6.28, 7.38, 7.42], [9.88, 7.21, 1.06], [0.41, 0.27, 5.78], [4.33, 9.15, 2.44], [5.15, 6.89, 10.13], [6.27, 0.31, 3.47], [4.74, 4.46, 9.86], [6.52, 2.42, 9.98], [8.66, 10.02, 5.9], [7.69, 1.59, 1.65], [3.14, 1.31, 9.5], [4.13, 0.8, 5.75], [9.54, 7.93, 7.11], [3.87, 7.28, 6.01], [8.88, 2.13, 6.6], [7.85, 10.1, 0.86], [2.79, 6.26, 8.77], [7.53, 9.02, 9.28], [10.05, 9.41, 10.3], [0.68, 3.52, 5.68], [2.49, 3.71, 10.3], [2.83, 7.85, 0.14], [5.42, 5.18, 5.26], [6.55, 4.38, 2.15], [3.62, 9.08, 8.61], [1.51, 9.84, 1.92], [8.24, 0.61, 8.81], [5.67, 10.73, 8.62], [10.3, 1.45, 10.77], [10.2, 6.56, 3.85], [9.56, 3.94, 4.09], [10.82, 3.89, 9.68], [0.94, 4.06, 2.58], [9.01, 1.28, 3.98], [1.46, 10.1, 9.93], [4.2, 3.17, 1.46], [1.67, 1.43, 0.9], [7.04, 4.85, 8.19], [5.71, 6.87, 3.31], [7.07, 7.22, 1.01], [0.68, 1.53, 8.19], [9.03, 4.57, 0.78], [10.18, 10.68, 2.34], [3.28, 3.74, 3.99], [3.31, 3.62, 7.04], [1.28, 5.75, 0.51], [5.21, 0.96, 0.54], [5.74, 2.98, 4.02], [5.66, 9.37, 5.3], [8.24, 8.75, 3.44], [0.9, 6.22, 6.08]]}}, "density": {"method": "The volume that VASP's r²SCAN+rVV10 gave after the learned potential's quench.", "known_error": "It was 4% from the measured density (root mean square) in 45 oxide glasses and dense films.", "g_per_cm3": 8.6}, "thermal_conductivity": {"method": "Calculated by the harmonic theory of Allen and Feldman, in r²SCAN+rVV10 without spin, by our plane-wave PAW DFT code. That relaxed the cell's atoms again at its volume, to 0.003 eV/Å, and found its force constants by perturbation theory, at 500 eV and Γ. They were interpolated to 4×4×4 wavevectors, with the long-ranged forces of the Born charges. A mode's diffusivity sums its couplings to the others by the heat flux, and we gave that sum's delta function a Gaussian's standard deviation of 1 meV, which is four spacings of the lower half of the modes. The modes have Bose–Einstein statistics, and the structure is frozen at every temperature. Anharmonicity, the long free paths of sound waves, any electrons' heat and a film's interfaces are left out.", "known_error": "It usually reads low, and it failed its check on films. For about 55 bulk oxide glasses at room temperature, it gave a median 0.8 of the measured value, and 0.65 to 1.1 for eight in ten. About a quarter of those were measured as diffusivities, which we multiplied by our own heat capacities. For 19 oxide and nitride films the median was 0.8 too, but that range was 0.5 to 1.6, and it predicted the changes between one laboratory's films no better than assuming none. In–Zn and In–Ga–Zn oxides read 0.45 to 0.75, and no oxide of Hf or Zr could be checked. Other temperatures are nearly unchecked, and the cold values can be much lower still, as Si₃N₄'s was at 100 K.", "at_300_k_w_per_m_k": 0.859, "along_x_y_and_z_at_300_k_w_per_m_k": [0.836, 0.942, 0.799], "by_temperature_w_per_m_k": {"100 K": 0.457, "150 K": 0.615, "200 K": 0.727, "250 K": 0.805, "300 K": 0.859, "400 K": 0.924, "500 K": 0.959, "600 K": 0.979}}, "dielectric_response": {"method": "Perturbation theory in r²SCAN+rVV10 by our DFT code, on a shifted 2×2×2 mesh, with the ions' part from the harmonic modes at Γ. One soft mode can dominate that part in a cell.", "known_error": "These weren't themselves checked against measurements. In 356 oxide cells both constants were a median 2% above those of a method in VASP, whose static constant erred by about 25% against measured oxides. That one was 1.6 to 1.8 times too high for five of nine films with much La or Zr, and only 0.4 to 0.6 of the four highest measured constants, those of Nb₂O₅, SrTa₂O₆, LaLuO₃ and a bismuth borate.", "electronic_dielectric_constant": 4.48, "static_dielectric_constant": 29.0, "mean_born_charges_e": {"Hf": 4.98, "La": 4.26, "O": -2.59}}, "run_times": ["r²SCAN+rVV10 relaxation, perturbation theory with a field and Allen–Feldman sums in our DFT code (99 atoms): 784 s on 16 vCPUs (AMD EPYC)."]}